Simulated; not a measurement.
{"formula": "Rb2MoS4", "space_group": "Pnma", "property": "spin–orbit splittings at the band edges", "method": {"name": "r²SCAN with spin–orbit coupling", "program": "dft", "known_error": "In our tests on 11 semiconductors with no atom heavier than tellurium, r²SCAN's split-off energies were typically 5% under the measured ones (in Carrier and Wei, arXiv:cond-mat/0403409), while its gaps are usually too narrow, and its spin splittings have had only one test against measurement (Sakano et al., arXiv:1205.3005)."}, "notes": ["The bands, and so the gap, were made self-consistent with spin–orbit coupling, with no atom moved.", "The crystal has an inversion, which with time reversal keeps every level twofold, so no band's spins are split.", "The remaining notes are on the crystal's structure and ground state.", "The gap in r²SCAN+rVV10 is typically 20 to 30% too narrow, by our tests."], "values": {"r²SCAN_gap_without_the_coupling_eV": 1.74, "r²SCAN_gap_with_the_coupling_eV": 1.74, "valence_top_at": "Γ", "conduction_bottom_at": "Γ", "valence_spin_splitting_meV": 0, "valence_spin_splitting_coefficient_α_eV_Å": 0, "conduction_spin_splitting_meV": 0, "conduction_spin_splitting_coefficient_α_eV_Å": 0}, "structure": {"cell": {"a": 9.619, "b": 6.964, "c": 12.34}, "sites": [["Rb", "4c", 0.0413, 0.25, 0.1654], ["Rb", "4c", 0.3404, 0.25, 0.8909], ["Mo", "4c", 0.2513, 0.25, 0.5733], ["S", "4c", 0.2128, 0.25, 0.3988], ["S", "4c", 0.4757, 0.25, 0.6084], ["S", "8d", 0.1544, 0.5032, 0.6446]], "relaxed_in": "r²SCAN+rVV10", "starting_structure": "a measured one from the Crystallography Open Database"}, "ground_state": {"method": "r²SCAN+rVV10", "program": "dft", "energy_above_hull_meV_per_atom": 0, "magnetic_order": "none"}, "notes_on_the_results": {"notes": ["Without the coupling, neither edge is a threefold level that lies clear of the other bands, so no split-off energy is given."]}, "run_times": {"this_property": ["r²SCAN single point (28 atoms, 12 k-points): 15 s on 4 vCPUs (AMD EPYC).", "r²SCAN single point (28 atoms, 48 k-points): 13 s on 16 vCPUs (AMD EPYC).", "r²SCAN single point with band energies (28 atoms, 12 k-points, bands at 47 k-points): 19 s on 16 vCPUs (AMD EPYC).", "r²SCAN single point with band energies (28 atoms, 12 k-points, bands at 4 k-points): 14 s on 4 vCPUs (AMD EPYC).", "r²SCAN+SOC single point with band energies (28 atoms, 12 k-points, with a search for the band edges over many further k-points): 45 s on 16 vCPUs (AMD EPYC).", "Together these used 22 vCPU-minutes."]}}